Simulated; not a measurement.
{"formula": "CePtCd", "space_group": "P-62m", "property": "a calculation that gave no result", "of": {"calculation": "the Raman spectrum"}, "method": {"name": "the Raman spectrum, for the crystal as relaxed in r²SCAN", "program": "dft"}, "notes": ["The remaining notes are on the crystal's structure and ground state.", "r²SCAN leaves the 4f electron of trivalent Ce at the Fermi level, which can make an insulator a metal. A partly filled 4f shell has several states in r²SCAN, and a calculation can end in one that is up to 0.1 eV per atom above the lowest.", "r²SCAN can give a metal moments that are too large, or that the real one lacks, and can choose the wrong order."], "caution": "The crystal's structure or ground state is in some doubt; see the notes after the results.", "structure": {"cell": {"a": 7.679, "c": 4.069}, "sites": [["Ce", "3f", 0.4088, 0, 0], ["Pt", "1a", 0, 0, 0], ["Pt", "2d", "1/3", "2/3", 0.5], ["Cd", "3g", 0.7518, 0, 0.5]], "relaxed_in": "r²SCAN", "starting_structure": "a calculated one from the Materials Project"}, "ground_state": {"method": "r²SCAN", "program": "dft", "energy_above_hull_meV_per_atom": 0, "magnetic_order": "ferromagnetic", "kind_of_order_is_decided_in_this_method": false}, "notes_on_the_results": {"notes": ["The electrons, or their response, did not reach self-consistency.", "The remaining notes are on the crystal's structure and ground state.", "The magnetic order is undecided, since the lowest states are too close to rank with confidence."]}, "run_times": {"this_calculation": ["r²SCAN finite-difference Γ-point phonons with their ground state, with its SCF unconverged, 2 runs (9 atoms, 448 k-points, spin-polarised): 16 to 75 min each on 16 vCPUs (Intel Xeon)."]}}